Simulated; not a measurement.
{"formula": "Cs3In2Br9", "space_group": "P6_3/mmc", "property": "relaxed structure and formation energy", "method": {"name": "r²SCAN+rVV10", "program": "dft", "known_error": "On compounds with a large volume per atom in our tests, it missed measured formation enthalpies by 0.06 eV per atom and volumes by 1.7% on average. Its competing phases and elements may have used any of our builds. Put on one zero, their energies agreed within 0.13 meV per atom in nine of ten, but about one magnetic run in fifty ended in another state."}, "notes": ["A learned potential took the relaxation's first steps, and DFT finished it. No distortion of lower symmetry was looked for, except any that an order of spins or orbitals brings, so the crystal may be unstable against one.", "The hull is built from a list of measured and predicted phases of these elements, in the same method. Most of those were relaxed by a learned potential and then loosely by DFT, which in a few left the potential's cell as it was.", "A label such as Cs1 counts that element's sites, in the structure's order.", "The formation energy is relative to bcc Cs, fcc In and solid Br₂.", "The gap of a halide in r²SCAN+rVV10 is typically 25 to 35% too narrow, by our tests."], "values": {"formation_energy_eV_per_atom": -1.537, "energy_above_hull_meV_per_atom": 0, "cohesive_energy_eV_per_atom": 3.03, "band_gap_eV": 2.72, "gap_is_direct": true, "least_direct_gap_eV": 2.72, "density_g_per_cm3": 4.6, "volume_Å3_per_atom": 34.75, "magnetic_order": "none", "dimensions_of_bonding": 3, "is_polar": false, "nearest_neighbours_Å": {"In–Br": 2.59, "Cs–Br": 3.83}, "neighbours": {"Cs1": "12 Br (6 at 3.83 and 6 at 3.84 Å) [CsBr₁₂ anticuboctahedron]", "Cs2": "12 Br (9 at 3.83 and 3 at 4.04 Å) [CsBr₁₂ cuboctahedron]", "In": "6 Br (3 at 2.59 and 3 at 2.82 Å) [InBr₆ octahedron, angles 81 to 97°]", "Br1": "2 In at 2.82 Å (83° apart) and 4 Cs (2 at 3.83 and 2 at 4.04 Å)", "Br2": "1 In at 2.59 Å and 4 Cs (3 at 3.83 and 1 at 3.84 Å)"}, "shortest_distances_of_other_pairs_Å": {"In–In": 3.72}, "lowest_mixture_of_other_formulas": [{"formula": "CsInBr4", "space_group": "P2_12_12_1", "share_of_atoms": 0.643, "formation_energy_eV_per_atom": -1.396, "structure_is_by_analogy": true}, {"formula": "Cs3InBr6", "space_group": "P4_2/m", "share_of_atoms": 0.357, "formation_energy_eV_per_atom": -1.702, "structure_is_by_analogy": true}], "energy_above_that_mixture_meV_per_atom": -32}, "structure": {"cell": {"a": 7.658, "c": 19.155}, "sites": [["Cs", "2b", 0, 0, 0.25], ["Cs", "4f", "1/3", "2/3", 0.0768], ["In", "4f", "1/3", "2/3", 0.6528], ["Br", "6h", 0.5073, 0.0146, 0.25], ["Br", "12k", 0.1645, 0.329, 0.5853]], "relaxed_in": "r²SCAN+rVV10", "before_relaxation": {"source": "a calculated one from the Materials Cloud three-dimensional crystals database, as copied in the data set Massive Atomic Diversity", "space_group": "P6_3/mmc", "cell": {"a": 7.658, "c": 19.397}, "sites": [["Cs", "2b", 0, 0, 0.25], ["Cs", "4f", "1/3", "2/3", 0.0708], ["In", "4f", "1/3", "2/3", 0.6543], ["Br", "6h", 0.5086, 0.0172, 0.25], ["Br", "12k", 0.1646, 0.3292, 0.5867]]}}, "notes_on_the_results": {"notes": ["Through its 6 Br, In shares a face with 1 In. That count leaves out Cs.", "Another structure of this formula, one built by analogy with a form of Cs₃In₂Cl₉, in space group R-3c, lies 5 meV per atom above the crystal, which counts as a tie, and has nearly the same volume.", "No moments survive from a start with parallel spins.", "The band gap is direct, at Γ."]}, "run_times": {"relaxation_and_ground_state": ["The learned potential PET-MAD, first guess at the structure, which DFT may not use (28 atoms): 12 s on 4 vCPUs (Intel Xeon).", "r²SCAN+rVV10 single point, 2 runs (28 atoms): 11 s (50 k-points) and 17 s (18 k-points, spin-polarised) on 16 vCPUs (AMD EPYC).", "r²SCAN+rVV10 relaxation (28 atoms, 18 k-points, 7 steps): 22 s on 16 vCPUs (AMD EPYC).", "r²SCAN+rVV10 single point with band energies, 2 runs (28 atoms, 18 k-points): 10 s (bands at 3 k-points) and 17 s (bands at 26 k-points) on 16 vCPUs (AMD EPYC).", "Together these used 21 vCPU-minutes."]}}